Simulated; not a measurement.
{"formula": "Y2O2Se", "space_group": "P-3m1", "property": "relaxed structure and formation energy", "method": {"name": "r²SCAN", "program": "dft", "known_error": "On oxides and halides in our tests, it missed measured formation enthalpies by 0.07 eV per atom and volumes by 1% on average. Its competing phases and elements may have used any of our builds. Put on one zero, their energies agreed within 0.13 meV per atom in nine of ten, but about one magnetic run in fifty ended in another state."}, "notes": ["A learned potential took the relaxation's first steps, and DFT finished it. No distortion of lower symmetry was looked for, except any that an order of spins or orbitals brings, so the crystal may be unstable against one.", "The hull is built from a list of measured and predicted phases of these elements, in the same method. Most of those were relaxed by a learned potential and then loosely by DFT, which in a few left the potential's cell as it was.", "In our tests the cohesive energies of 22 transition metals missed by 0.4 eV per atom on average, and a compound carries its elements' errors in proportion.", "The formation energy is relative to hcp Y (ferromagnetic in r²SCAN, unlike the real metal; the moments lower that metal by about 40 meV per Y atom), O₂ molecules and trigonal Se.", "The relaxed crystal is itself among the listed phases, one from the Materials Project.", "The gap in r²SCAN is typically 20 to 30% too narrow, by our tests."], "caution": "Some of these results are doubtful; see the notes after them.", "structure": {"cell": {"a": 3.833, "c": 6.804}, "sites": [["Y", "2d", "1/3", "2/3", 0.2912], ["O", "2d", "1/3", "2/3", 0.6254], ["Se", "1a", 0, 0, 0]], "relaxed_in": "r²SCAN", "before_relaxation": {"source": "a calculated one from the Materials Project", "space_group": "P-3m1", "cell": {"a": 3.831, "c": 6.799}, "sites": [["Y", "2d", "1/3", "2/3", 0.291], ["O", "2d", "1/3", "2/3", 0.6257], ["Se", "1a", 0, 0, 0]]}}, "values": {"formation_energy_eV_per_atom": -3.421, "energy_above_hull_meV_per_atom": 0, "cohesive_energy_eV_per_atom": 6.71, "band_gap_eV": 2.56, "gap_is_direct": false, "least_direct_gap_eV": 2.9, "density_g_per_cm3": 5.54, "volume_Å3_per_atom": 17.31, "magnetic_order": "none", "dimensions_of_bonding": 3, "is_polar": false, "nearest_neighbours_Å": {"Y–O": 2.27, "Y–Se": 2.97}, "neighbours": {"Y": "4 O (1 at 2.27 and 3 at 2.28 Å) and 3 Se at 2.97 Å", "O": "4 Y (1 at 2.27 and 3 at 2.28 Å)", "Se": "6 Y at 2.97 Å"}, "shortest_distances_of_other_pairs_Å": {"Y–Y": 3.6}, "lowest_mixture_of_other_formulas": [{"formula": "Y2O3", "space_group": "Ia-3", "share_of_atoms": 0.5, "formation_energy_eV_per_atom": -3.871, "structure_is_from": "the Materials Project"}, {"formula": "Y2OSe2", "space_group": "Pnma", "share_of_atoms": 0.5, "formation_energy_eV_per_atom": -2.796, "structure_is_by_analogy": true}], "energy_above_that_mixture_meV_per_atom": -87}, "notes_on_the_results": {"notes": ["Through its 4 O and 3 Se, Y shares edges with 12 Y, and corners with 3 Y.", "Learned potentials relaxed some other structures of this formula and put them higher, and DFT didn't calculate them, so one may still be lower. The nearest is in space group I4/mmm, and is estimated to lie about 40 meV per atom higher.", "No moments survive from a start with parallel spins.", "The band gap is indirect, from A to K. The least direct gap lies at Γ."]}, "run_times": {"relaxation_and_ground_state": ["r²SCAN single point, 2 runs (5 atoms): 6 s (144 k-points, spin-polarised) and 8 s (576 k-points) on 4 vCPUs (AMD EPYC).", "r²SCAN relaxation (5 atoms, 144 k-points, 5 steps): 7 s on 4 vCPUs (AMD EPYC).", "r²SCAN single point with band energies, 2 runs (5 atoms, 144 k-points): 5 s (bands at 20 k-points) and 8 s (bands at 111 k-points) on 4 vCPUs (AMD EPYC).", "Together these used 2.3 vCPU-minutes."]}}